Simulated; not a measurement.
{"formula": "La2MgInN", "space_group": "P4/mmm", "property": "optical response and colour of a metal", "method": {"name": "r²SCAN", "program": "dft", "known_error": "In our tests on 21 metals, its reflectance near 633 nm missed the measured one by 4 percentage points in the median, but by 19 to 28 in copper, TiN and AuAl₂, and in an earlier test by 38 in VN."}, "notes": ["The spectrum is that of independent particles, without local fields or spin–orbit coupling. The free electrons' damping isn't calculated, but taken as 0.1 eV. The transitions between bands are smeared by 0.1 eV, and their lifetimes, which would smooth peaks and dips, are left out.", "A reflectance is a flat surface's at normal incidence, and the colour is that of its mirror reflection in daylight. They and ε are means over polarisations. The film is free-standing and has that mean ε, and the sunlight is AM1.5G. The sphere is far smaller than the wavelength, and a value for a range is a mean over photon energy. The dip is the lowest clear local minimum from 390 to 750 nm, and its place is only rough.", "r²SCAN misplaces the f levels of La, so the transitions from or to them are unreliable.", "The lowest plasmon is taken as the first energy at which ε₁ rises through zero with an ε₂ under 2, or under 5 if that zero is sharp. The strongest peak of energy loss can lie far higher. Over 8 eV ε₁ often grazes zero, so the plasmon can be many eV wide, and another zero could have counted. Its energy hasn't been tested against measurement."], "structure": {"cell": {"a": 5.162, "c": 4.512}, "sites": [["La", "2e", 0, 0.5, 0.5], ["Mg", "1a", 0, 0, 0], ["In", "1c", 0.5, 0.5, 0], ["N", "1b", 0, 0, 0.5]], "relaxed_in": "r²SCAN", "starting_structure": "a calculated one from the Alexandria database"}, "values": {"unscreened_plasma_energy_of_free_electrons_eV": 2.15, "least_unscreened_plasma_energy_over_polarisations_eV": 2.07, "polarisation_of_plasmon_and_onset": "along c", "lowest_plasmon_eV": 10.2, "interband_onset_eV": null, "reflectance_percent": {"450 nm": 47, "550 nm": 49, "633 nm": 52, "650 nm": 51}, "permittivity_at_633_nm": {"ε1": 1.9, "ε2": 19}, "dip_in_reflectance": {"wavelength_nm": 720, "reflectance_percent": 47}, "interband_ε2": {"0.5 eV": 37, "0.75 eV": 20, "1 eV": 23, "1.25 eV": 22, "1.5 eV": 18, "2 eV": 19, "3 eV": 9.2, "5 eV": 7.6}, "colour_CIELAB": {"L*": 76, "a*": 1, "b*": 2, "C*": 2}, "sunlight_absorbed_by_an_opaque_piece_percent": 50, "daylight_through_a_10_nm_film_percent": 28, "width_of_hyperbolic_range_eV": 0.0, "absorption_of_a_small_sphere_in_water_um2_per_um3": {"400 to 700 nm": 19, "700 to 1350 nm": 6.0}, "mean_interband_ε2_from_800_to_2500_nm": 23}, "ground_state": {"method": "r²SCAN", "program": "dft", "energy_above_hull_meV_per_atom": 66, "magnetic_order": "none"}, "notes_on_the_results": {"notes": ["The free electrons' plasma energy is 2.15 eV (2.1 across c and 2.3 along c). The plasmon is given for light polarised along c, where the crystal conducts best. That polarisation's ε₁ first rises through zero at 0.32 eV, but with an ε₂ of 64 that is too damped to count as a plasmon. The lowest zero that is sharp, or has little loss, is the plasmon at 10.20 eV.", "Up to 8 eV, the mean ε₂ of the transitions between bands has local peaks of 37 at 0.4 eV and 8.7 at 4.5 eV. For light polarised along c, the ε₂ of the transitions between bands is already over 1 at 0.3 eV, the lowest energy that is looked at, so no onset is given. A clear window, in which it stays under 1 just above the plasmon, is looked for only where the plasmon lies under 5 eV.", "At 633 nm, depending on the polarisation, it reflects 54% across c and 46% along c, a contrast of 8 points.", "Between 0.5 and 5 eV, a small sphere of it in water absorbs with its most prominent peak at 3.96 eV, where its cross-section for each volume is 52 μm² per μm³ and ε is −0.59 + 5.6i for the polarisation that absorbs most. The sphere's plasmon needs ε₁ near −3.5 and a small ε₂.", "From 1.96 eV to 2.56 eV, ε₁ is negative for one polarisation and positive for another, and that is the widest of several such stretches. But to count as hyperbolic it has to be larger in size than ε₂ in both, and no such range is 0.05 eV wide. Within that stretch it comes nearest at 2.47 eV, where ε is −2.2 + 14i across c and 2.2 + 14i along c."]}, "run_times": {"this_property": ["r²SCAN single point with independent-particle optics (5 atoms, 490 k-points, 245-point k-mesh for the optics, 85 bands, k·p interpolation between the k-points): 40 s on 4 vCPUs (AMD EPYC)."]}}